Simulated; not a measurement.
{"material": "amorphous Al₀.₅Ti₀.₅O₁.₅N₀.₁₇ on 3C-SiC", "family": "amorphous insulators on silicon, germanium and other cubic channels", "design": {"channel": "3C-SiC", "host": "Ti", "guest": "Al", "share": 0.5, "nitrogen": 0.1}, "what": "one periodic stack of amorphous Al₀.₅Ti₀.₅O₁.₅N₀.₁₇ and 3C-SiC(001), with two interfaces", "formula": "Al17Ti17C60N7O69Si70", "method": "A stack is periodic, with two abrupt interfaces on 3C-SiC(001), and has no native oxide, interlayer, hydrogen or fixed charge. Both of the channel's faces end in Si. The insulator has just enough extra anions to take the electrons of the faces' cut bonds. The insulator was melted and quenched between the faces by the learned potential PET-MAD, with every mass set to 25 u, under restraints that keep the channel whole, its back bonds free of anions, the anions apart and the film unpolarised. Then r²SCAN relaxed it for up to about eight steps at one k-point, with the channel's inner planes held, and lined up the two sides by the potentials at their atoms. The insulator's edges are medians over 6 cells of the glass alone, which PET-MAD quenched and r²SCAN relaxed. They are from PBE0 with 1/ε∞ of exact exchange, in one snapshot of PET-MAD's zero-point and 300 K vibrations. The channel's edges are HSE06's at r²SCAN's lattice, with the valence edge raised as spin–orbit coupling raises r²SCAN's. The code is our DFT code, but for the channel's lattice and spin–orbit shift and the glass's ε∞, which are VASP's.", "check_against_measurements": {"summary": "This method failed its check, against internal photoemission from one group on 12 channels and photoemission from seven groups on silicon. Between channels, a change in the insulator's conduction edge over the channel's valence edge was 0.68 eV off (root mean square), where 0.5 was allowed and predicting no change gives 0.70. A change of insulator was 0.69 eV off for electrons, against 0.64, and 0.87 for holes, against 0.92. Without silica, both were about twice as far off as predicting no change. Against internal photoemission, the conduction edges of insulators other than silica lay 0.5 eV too low on silicon, on average, and 0.5 eV too high on germanium. Barriers for holes were 0.7 eV too high on average, and Al₂O₃'s and HfO₂'s on silicon 0.9 to 2.3 eV too high. Nine of the alloy channels weren't compared, SiGe among them. The channel's gap, which the barrier for electrons subtracts, is unchecked, as are the density, the permittivity and the bonds.", "properties": {}}, "caveats": ["The potential feels no long-range field, and it sets where the ions near the interface end up, and so the interface's dipole. Melting eight pairs again in r²SCAN moved their mean barriers by up to 0.7 eV, and the standard errors leave that out.", "A stack has a gap if r²SCAN gives it over 0.3 eV at its one k-point. The others are averaged in, and the mean is unsound if they are the majority.", "By our own rule, a cell is partly crystallised if its cations' strongest Bragg peak is over half a perfect crystal's. Glassy ones have 0.15 to 0.4 of it, and some lie between.", "The hybrid's gaps of these glasses can miss those of real films by about 2 eV either way. Silica's is 9.9 eV against a measured 8.9 (Afanas'ev and Stesmans, 2000)."], "this_stack": {"electron_barrier_ev": 0.88, "hole_barrier_ev": 1.777, "r2scan_gap_at_one_k_point_ev": 1.865}, "mean_of_all_stacks": {"electron_barrier_ev": 0.93, "hole_barrier_ev": 1.72, "percent_with_a_gap": 100.0}, "partly_crystallised": false, "strongest_bragg_peak_of_the_cations": 0.317, "mean_atom_of_the_channel_faces": {"bonds_to_insulator_anions": 2.0, "bonds_to_insulator_cations": 0.0, "bonds_along_the_face": 0.0, "share_with_under_four_bonds": 0.0}, "largest_force_left_ev_angstrom": 0.131, "quench_ps": 13.8, "structure_from_learned_potential": {"lattice_angstrom": [[8.708, 4.354, 0.0], [-4.354, 8.708, 0.0], [0.0, 0.0, 30.011]], "sites_fractional": [["Si", 0.9632, 0.0048, 0.4356], ["Si", 0.3217, 0.1019, 0.4433], ["Si", 0.1828, 0.3957, 0.4324], ["Si", 0.4636, 0.4993, 0.4385], ["Si", 0.4005, 0.7985, 0.433], ["Si", 0.6871, 0.8928, 0.4308], ["Si", 0.6077, 0.2051, 0.4334], ["Si", 0.898, 0.2971, 0.4354], ["Si", 0.8267, 0.6142, 0.4366], ["Si", 0.1178, 0.7089, 0.4318], ["C", 0.2456, 0.2411, 0.4017], ["C", 0.3517, 0.9543, 0.401], ["C", 0.445, 0.6479, 0.3979], ["C", 0.5458, 0.3566, 0.4013], ["C", 0.6495, 0.0506, 0.398], ["C", 0.7499, 0.7453, 0.3977], ["C", 0.8484, 0.4544, 0.4018], ["C", 0.9402, 0.1515, 0.3967], ["C", 0.0506, 0.8607, 0.4007], ["C", 0.1476, 0.5521, 0.3971], ["Si", 0.0982, 0.1956, 0.3634], ["Si", 0.2013, 0.9063, 0.3637], ["Si", 0.2985, 0.5995, 0.3613], ["Si", 0.3968, 0.2986, 0.364], ["Si", 0.498, 0.001, 0.3625], ["Si", 0.5979, 0.6951, 0.3624], ["Si", 0.6968, 0.4047, 0.3643], ["Si", 0.7966, 0.1002, 0.3609], ["Si", 0.9011, 0.8015, 0.3622], ["Si", 0.9977, 0.5008, 0.3623], ["C", 0.15, 0.05, 0.3264], ["C", 0.45, 0.15, 0.3264], ["C", 0.35, 0.45, 0.3264], ["C", 0.65, 0.55, 0.3264], ["C", 0.55, 0.85, 0.3264], ["C", 0.85, 0.95, 0.3264], ["C", 0.75, 0.25, 0.3264], ["C", 0.05, 0.35, 0.3264], ["C", 0.95, 0.65, 0.3264], ["C", 0.25, 0.75, 0.3264], ["Si", 0.0, 0.0, 0.2902], ["Si", 0.3, 0.1, 0.2902], ["Si", 0.2, 0.4, 0.2902], ["Si", 0.5, 0.5, 0.2902], ["Si", 0.4, 0.8, 0.2902], ["Si", 0.7, 0.9, 0.2902], ["Si", 0.6, 0.2, 0.2902], ["Si", 0.9, 0.3, 0.2902], ["Si", 0.8, 0.6, 0.2902], ["Si", 0.1, 0.7, 0.2902], ["C", 0.25, 0.25, 0.2539], ["C", 0.35, 0.95, 0.2539], ["C", 0.45, 0.65, 0.2539], ["C", 0.55, 0.35, 0.2539], ["C", 0.65, 0.05, 0.2539], ["C", 0.75, 0.75, 0.2539], ["C", 0.85, 0.45, 0.2539], ["C", 0.95, 0.15, 0.2539], ["C", 0.05, 0.85, 0.2539], ["C", 0.15, 0.55, 0.2539], ["Si", 0.1, 0.2, 0.2176], ["Si", 0.2, 0.9, 0.2176], ["Si", 0.3, 0.6, 0.2176], ["Si", 0.4, 0.3, 0.2176], ["Si", 0.5, 1.0, 0.2176], ["Si", 0.6, 0.7, 0.2176], ["Si", 0.7, 0.4, 0.2176], ["Si", 0.8, 0.1, 0.2176], ["Si", 0.9, 0.8, 0.2176], ["Si", 1.0, 0.5, 0.2176], ["C", 0.15, 0.05, 0.1814], ["C", 0.45, 0.15, 0.1814], ["C", 0.35, 0.45, 0.1814], ["C", 0.65, 0.55, 0.1814], ["C", 0.55, 0.85, 0.1814], ["C", 0.85, 0.95, 0.1814], ["C", 0.75, 0.25, 0.1814], ["C", 0.05, 0.35, 0.1814], ["C", 0.95, 0.65, 0.1814], ["C", 0.25, 0.75, 0.1814], ["Si", 0.0, 0.0, 0.1451], ["Si", 0.3, 0.1, 0.1451], ["Si", 0.2, 0.4, 0.1451], ["Si", 0.5, 0.5, 0.1451], ["Si", 0.4, 0.8, 0.1451], ["Si", 0.7, 0.9, 0.1451], ["Si", 0.6, 0.2, 0.1451], ["Si", 0.9, 0.3, 0.1451], ["Si", 0.8, 0.6, 0.1451], ["Si", 0.1, 0.7, 0.1451], ["C", 0.25, 0.25, 0.1088], ["C", 0.35, 0.95, 0.1088], ["C", 0.45, 0.65, 0.1088], ["C", 0.55, 0.35, 0.1088], ["C", 0.65, 0.05, 0.1088], ["C", 0.75, 0.75, 0.1088], ["C", 0.85, 0.45, 0.1088], ["C", 0.95, 0.15, 0.1088], ["C", 0.05, 0.85, 0.1088], ["C", 0.15, 0.55, 0.1088], ["Si", 0.1027, 0.2038, 0.0705], ["Si", 0.1974, 0.9045, 0.0738], ["Si", 0.2963, 0.6032, 0.073], ["Si", 0.3997, 0.2995, 0.0692], ["Si", 0.5001, 0.0015, 0.0724], ["Si", 0.6014, 0.6982, 0.0753], ["Si", 0.6988, 0.3948, 0.0719], ["Si", 0.8001, 0.0983, 0.0728], ["Si", 0.9006, 0.799, 0.0736], ["Si", 0.0009, 0.5019, 0.0715], ["C", 0.1501, 0.0502, 0.0355], ["C", 0.4496, 0.1476, 0.0302], ["C", 0.3473, 0.4563, 0.0337], ["C", 0.6511, 0.5513, 0.0391], ["C", 0.5517, 0.8451, 0.0404], ["C", 0.8522, 0.9465, 0.0379], ["C", 0.7487, 0.2431, 0.0349], ["C", 0.0548, 0.356, 0.0316], ["C", 0.9479, 0.6531, 0.0362], ["C", 0.2423, 0.7564, 0.0384], ["Si", 0.9949, 0.007, 0.0008], ["Si", 0.299, 0.0733, 0.9955], ["Si", 0.1948, 0.4389, 0.994], ["Si", 0.4992, 0.53, 0.0043], ["Si", 0.3987, 0.8016, 0.007], ["Si", 0.7048, 0.8777, 0.0047], ["Si", 0.6159, 0.1628, 0.9941], ["Si", 0.8968, 0.3024, 0.999], ["Si", 0.7996, 0.5924, 0.0009], ["Si", 0.0902, 0.723, 0.0002], ["O", 0.6243, 0.2792, 0.7692], ["Ti", 0.5212, 0.3061, 0.8311], ["O", 0.5472, 0.8454, 0.4591], ["Ti", 0.0884, 0.3287, 0.6896], ["O", 0.2933, 0.1611, 0.6195], ["Al", 0.8508, 0.1184, 0.684], ["O", 0.1862, 0.9814, 0.784], ["O", 0.0398, 0.3578, 0.4597], ["N", 0.8338, 0.4457, 0.9702], ["O", 0.3744, 0.3041, 0.8758], ["O", 0.1654, 0.201, 0.7361], ["O", 0.0298, 0.8696, 0.5304], ["Ti", 0.2681, 0.5944, 0.6639], ["O", 0.1714, 0.9431, 0.6824], ["O", 0.25, 0.0529, 0.4889], ["O", 0.2, 0.4006, 0.7972], ["Ti", 0.2977, 0.5562, 0.7799], ["Ti", 0.7733, 0.871, 0.7362], ["O", 0.635, 0.7414, 0.8541], ["O", 0.6465, 0.5332, 0.56], ["O", 0.5969, 0.4341, 0.8794], ["O", 0.6451, 0.1798, 0.8482], ["N", 0.0369, 0.8657, 0.9668], ["O", 0.549, 0.4579, 0.9591], ["O", 0.4837, 0.7882, 0.5471], ["O", 0.4119, 0.0157, 0.7238], ["O", 0.2535, 0.3935, 0.6658], ["O", 0.0572, 0.134, 0.5716], ["Al", 0.0074, 0.8923, 0.9069], ["O", 0.1357, 0.1824, 0.859], ["O", 0.7993, 0.5888, 0.6378], ["N", 0.55, 0.3008, 0.6207], ["O", 0.422, 0.352, 0.5516], ["O", 0.6207, 0.1135, 0.5578], ["Al", 0.8147, 0.5321, 0.5839], ["O", 0.8275, 0.9219, 0.4596], ["O", 0.2356, 0.1273, 0.9494], ["O", 0.6578, 0.0077, 0.9759], ["O", 0.7656, 0.6352, 0.4862], ["O", 0.9797, 0.9041, 0.6226], ["Al", 0.61, 0.6666, 0.5211], ["Ti", 0.3867, 0.768, 0.6007], ["O", 0.7498, 0.2532, 0.4608], ["O", 0.9172, 0.721, 0.7091], ["N", 0.5486, 0.938, 0.6213], ["O", 0.8803, 0.2747, 0.7136], ["Ti", 0.5177, 0.8963, 0.681], ["O", 0.3629, 0.738, 0.8097], ["Ti", 0.4232, 0.4572, 0.9116], ["Ti", 0.8127, 0.3266, 0.7668], ["Ti", 0.6074, 0.3319, 0.5613], ["O", 0.9439, 0.6485, 0.5608], ["O", 0.4401, 0.6673, 0.979], ["Ti", 0.1521, 0.0458, 0.6228], ["O", 0.9186, 0.9705, 0.7104], ["O", 0.2519, 0.3832, 0.9445], ["O", 0.7474, 0.738, 0.976], ["Al", 0.9482, 0.5661, 0.6656], ["O", 0.981, 0.6687, 0.4612], ["O", 0.2238, 0.8645, 0.5912], ["N", 0.8632, 0.9609, 0.8756], ["O", 0.3808, 0.6136, 0.8884], ["Al", 0.619, 0.121, 0.6189], ["O", 0.8229, 0.351, 0.5698], ["O", 0.6381, 0.7798, 0.7096], ["O", 0.3931, 0.1879, 0.7986], ["O", 0.3181, 0.4406, 0.4596], ["Al", 0.9329, 0.2476, 0.6038], ["O", 0.8598, 0.7777, 0.7886], ["Al", 0.0504, 0.7827, 0.5857], ["O", 0.4665, 0.4975, 0.8077], ["O", 0.1196, 0.6725, 0.7844], ["Al", 0.4904, 0.6457, 0.8429], ["Al", 0.8885, 0.7595, 0.5147], ["O", 0.0315, 0.161, 0.6565], ["Ti", 0.5653, 0.0962, 0.7552], ["N", 0.3494, 0.579, 0.6094], ["Al", 0.9575, 0.6264, 0.7592], ["Ti", 0.3696, 0.3461, 0.6098], ["Ti", 0.7577, 0.8586, 0.8337], ["Al", 0.7083, 0.3748, 0.9261], ["O", 0.9027, 0.2123, 0.8047], ["O", 0.2582, 0.7508, 0.4597], ["O", 0.1399, 0.5864, 0.9733], ["Ti", 0.2029, 0.2186, 0.802], ["O", 0.0925, 0.6794, 0.647], ["O", 0.9464, 0.1517, 0.9749], ["O", 0.6698, 0.9614, 0.7882], ["O", 0.9955, 0.3988, 0.6369], ["O", 0.3616, 0.9293, 0.9757], ["O", 0.7295, 0.8201, 0.5381], ["Al", 0.2297, 0.2369, 0.9053], ["Ti", 0.1931, 0.8215, 0.8152], ["O", 0.5261, 0.5638, 0.4818], ["O", 0.9976, 0.0976, 0.4779], ["Al", 0.2301, 0.0318, 0.7286], ["O", 0.8449, 0.5003, 0.7793], ["N", 0.6694, 0.0528, 0.7066], ["Ti", 0.8339, 0.1584, 0.8596], ["O", 0.3351, 0.5721, 0.7247], ["O", 0.7949, 0.147, 0.6294], ["O", 0.1311, 0.8342, 0.8705], ["O", 0.6181, 0.2305, 0.9461], ["Al", 0.6048, 0.9294, 0.5599], ["O", 0.4737, 0.1567, 0.4618], ["Al", 0.0157, 0.8458, 0.6767], ["O", 0.0382, 0.498, 0.7153], ["O", 0.3801, 0.7697, 0.6665], ["O", 0.8478, 0.2949, 0.8961], ["Al", 0.0965, 0.0393, 0.5215]]}, "structure_after_r2scan": {"lattice_angstrom": [[8.708, 4.354, 0.0], [-4.354, 8.708, 0.0], [0.0, 0.0, 30.011]], "sites_fractional": [["Si", 0.9658, 0.0034, 0.4364], ["Si", 0.326, 0.0989, 0.443], ["Si", 0.1859, 0.3952, 0.4325], ["Si", 0.4683, 0.4973, 0.4387], ["Si", 0.4031, 0.799, 0.4328], ["Si", 0.6882, 0.8942, 0.4307], ["Si", 0.6097, 0.2049, 0.4328], ["Si", 0.899, 0.299, 0.4345], ["Si", 0.829, 0.6099, 0.4358], ["Si", 0.1214, 0.7092, 0.4306], ["C", 0.2476, 0.2403, 0.4021], ["C", 0.3533, 0.9536, 0.4005], ["C", 0.4474, 0.6469, 0.3986], ["C", 0.5479, 0.3562, 0.4009], ["C", 0.6502, 0.0507, 0.3975], ["C", 0.7508, 0.7441, 0.3985], ["C", 0.8508, 0.4541, 0.4006], ["C", 0.9423, 0.1507, 0.3977], ["C", 0.0514, 0.8603, 0.4003], ["C", 0.1496, 0.5511, 0.397], ["Si", 0.0995, 0.1955, 0.3638], ["Si", 0.2019, 0.9062, 0.3636], ["Si", 0.3004, 0.5993, 0.3615], ["Si", 0.398, 0.2984, 0.3641], ["Si", 0.4989, 0.0013, 0.3624], ["Si", 0.599, 0.695, 0.3627], ["Si", 0.6977, 0.4043, 0.3639], ["Si", 0.798, 0.1003, 0.3612], ["Si", 0.9017, 0.8013, 0.3625], ["Si", 0.9998, 0.501, 0.362], ["C", 0.15, 0.05, 0.3264], ["C", 0.45, 0.15, 0.3264], ["C", 0.35, 0.45, 0.3264], ["C", 0.65, 0.55, 0.3264], ["C", 0.55, 0.85, 0.3264], ["C", 0.85, 0.95, 0.3264], ["C", 0.75, 0.25, 0.3264], ["C", 0.05, 0.35, 0.3264], ["C", 0.95, 0.65, 0.3264], ["C", 0.25, 0.75, 0.3264], ["Si", 0.0, 0.0, 0.2902], ["Si", 0.3, 0.1, 0.2902], ["Si", 0.2, 0.4, 0.2902], ["Si", 0.5, 0.5, 0.2902], ["Si", 0.4, 0.8, 0.2902], ["Si", 0.7, 0.9, 0.2902], ["Si", 0.6, 0.2, 0.2902], ["Si", 0.9, 0.3, 0.2902], ["Si", 0.8, 0.6, 0.2902], ["Si", 0.1, 0.7, 0.2902], ["C", 0.25, 0.25, 0.2539], ["C", 0.35, 0.95, 0.2539], ["C", 0.45, 0.65, 0.2539], ["C", 0.55, 0.35, 0.2539], ["C", 0.65, 0.05, 0.2539], ["C", 0.75, 0.75, 0.2539], ["C", 0.85, 0.45, 0.2539], ["C", 0.95, 0.15, 0.2539], ["C", 0.05, 0.85, 0.2539], ["C", 0.15, 0.55, 0.2539], ["Si", 0.1, 0.2, 0.2176], ["Si", 0.2, 0.9, 0.2176], ["Si", 0.3, 0.6, 0.2176], ["Si", 0.4, 0.3, 0.2176], ["Si", 0.5, 1.0, 0.2176], ["Si", 0.6, 0.7, 0.2176], ["Si", 0.7, 0.4, 0.2176], ["Si", 0.8, 0.1, 0.2176], ["Si", 0.9, 0.8, 0.2176], ["Si", 1.0, 0.5, 0.2176], ["C", 0.15, 0.05, 0.1814], ["C", 0.45, 0.15, 0.1814], ["C", 0.35, 0.45, 0.1814], ["C", 0.65, 0.55, 0.1814], ["C", 0.55, 0.85, 0.1814], ["C", 0.85, 0.95, 0.1814], ["C", 0.75, 0.25, 0.1814], ["C", 0.05, 0.35, 0.1814], ["C", 0.95, 0.65, 0.1814], ["C", 0.25, 0.75, 0.1814], ["Si", 0.0, 0.0, 0.1451], ["Si", 0.3, 0.1, 0.1451], ["Si", 0.2, 0.4, 0.1451], ["Si", 0.5, 0.5, 0.1451], ["Si", 0.4, 0.8, 0.1451], ["Si", 0.7, 0.9, 0.1451], ["Si", 0.6, 0.2, 0.1451], ["Si", 0.9, 0.3, 0.1451], ["Si", 0.8, 0.6, 0.1451], ["Si", 0.1, 0.7, 0.1451], ["C", 0.25, 0.25, 0.1088], ["C", 0.35, 0.95, 0.1088], ["C", 0.45, 0.65, 0.1088], ["C", 0.55, 0.35, 0.1088], ["C", 0.65, 0.05, 0.1088], ["C", 0.75, 0.75, 0.1088], ["C", 0.85, 0.45, 0.1088], ["C", 0.95, 0.15, 0.1088], ["C", 0.05, 0.85, 0.1088], ["C", 0.15, 0.55, 0.1088], ["Si", 0.1032, 0.2017, 0.0709], ["Si", 0.1981, 0.9023, 0.074], ["Si", 0.298, 0.6015, 0.0728], ["Si", 0.4005, 0.2988, 0.0694], ["Si", 0.5005, 0.0004, 0.0724], ["Si", 0.6019, 0.6985, 0.0751], ["Si", 0.699, 0.3951, 0.0719], ["Si", 0.8003, 0.0977, 0.0725], ["Si", 0.9008, 0.7982, 0.0733], ["Si", 0.002, 0.5008, 0.0714], ["C", 0.1504, 0.0477, 0.0364], ["C", 0.4489, 0.1466, 0.0309], ["C", 0.352, 0.4542, 0.0327], ["C", 0.6531, 0.5516, 0.039], ["C", 0.5529, 0.8454, 0.04], ["C", 0.8523, 0.9454, 0.0376], ["C", 0.7486, 0.2433, 0.0347], ["C", 0.0579, 0.3535, 0.0321], ["C", 0.9499, 0.6514, 0.0363], ["C", 0.2445, 0.7542, 0.0389], ["Si", 0.9975, 0.0027, 0.0012], ["Si", 0.2984, 0.0707, 0.997], ["Si", 0.1983, 0.4337, 0.9941], ["Si", 0.5038, 0.5325, 0.0032], ["Si", 0.3995, 0.8012, 0.0072], ["Si", 0.7051, 0.8799, 0.004], ["Si", 0.6121, 0.1648, 0.9952], ["Si", 0.9007, 0.3, 0.9997], ["Si", 0.8017, 0.5924, 0.0008], ["Si", 0.0945, 0.7174, 0.0009], ["O", 0.6515, 0.2432, 0.771], ["Ti", 0.5371, 0.2738, 0.8327], ["O", 0.549, 0.8461, 0.4589], ["Ti", 0.123, 0.2924, 0.6927], ["O", 0.3275, 0.124, 0.6203], ["Al", 0.8902, 0.0818, 0.6871], ["O", 0.2233, 0.9402, 0.7861], ["O", 0.0417, 0.3552, 0.4593], ["N", 0.8399, 0.4438, 0.9705], ["O", 0.3915, 0.2735, 0.8781], ["O", 0.1996, 0.1609, 0.7375], ["O", 0.0515, 0.8429, 0.5318], ["Ti", 0.3022, 0.5562, 0.6652], ["O", 0.208, 0.9058, 0.6841], ["O", 0.2637, 0.0415, 0.4892], ["O", 0.2265, 0.3681, 0.7969], ["Ti", 0.3268, 0.5253, 0.7814], ["Ti", 0.8068, 0.837, 0.7382], ["O", 0.6673, 0.6989, 0.8558], ["O", 0.6785, 0.498, 0.5607], ["O", 0.6114, 0.4181, 0.8776], ["O", 0.6575, 0.1457, 0.8516], ["N", 0.0444, 0.8599, 0.9681], ["O", 0.5676, 0.4767, 0.9567], ["O", 0.5147, 0.7596, 0.5498], ["O", 0.4477, 0.977, 0.7256], ["O", 0.2907, 0.3581, 0.6677], ["O", 0.0866, 0.1006, 0.5742], ["Al", 0.0319, 0.8756, 0.9079], ["O", 0.1526, 0.1589, 0.8589], ["O", 0.8354, 0.5522, 0.6394], ["N", 0.5843, 0.2674, 0.623], ["O", 0.4568, 0.3164, 0.5534], ["O", 0.6567, 0.0824, 0.5601], ["Al", 0.8468, 0.4977, 0.5854], ["O", 0.8262, 0.9284, 0.459], ["O", 0.2301, 0.1211, 0.9512], ["O", 0.6599, 0.0128, 0.9754], ["O", 0.7821, 0.6062, 0.4874], ["O", 0.0125, 0.8683, 0.6254], ["Al", 0.6335, 0.6342, 0.5233], ["Ti", 0.4165, 0.7326, 0.6026], ["O", 0.7519, 0.2537, 0.4605], ["O", 0.9533, 0.6837, 0.7114], ["N", 0.5859, 0.9086, 0.6239], ["O", 0.9188, 0.2366, 0.717], ["Ti", 0.5534, 0.8609, 0.6827], ["O", 0.3976, 0.6968, 0.8126], ["Ti", 0.4347, 0.4273, 0.9151], ["Ti", 0.8386, 0.2941, 0.7684], ["Ti", 0.6406, 0.2963, 0.563], ["O", 0.9744, 0.6154, 0.5617], ["O", 0.4388, 0.668, 0.9788], ["Ti", 0.185, 0.009, 0.6243], ["O", 0.9556, 0.9328, 0.7127], ["O", 0.2564, 0.373, 0.9444], ["O", 0.749, 0.7387, 0.9763], ["Al", 0.9829, 0.5297, 0.6681], ["O", 0.9855, 0.6681, 0.4604], ["O", 0.2528, 0.8291, 0.5923], ["N", 0.8835, 0.9353, 0.8762], ["O", 0.3936, 0.573, 0.8864], ["Al", 0.6564, 0.0889, 0.6216], ["O", 0.8561, 0.317, 0.5728], ["O", 0.6763, 0.7442, 0.7099], ["O", 0.4168, 0.1538, 0.8005], ["O", 0.3208, 0.4418, 0.4599], ["Al", 0.9668, 0.2138, 0.6066], ["O", 0.8897, 0.7435, 0.7907], ["Al", 0.0786, 0.7531, 0.5857], ["O", 0.4949, 0.457, 0.8059], ["O", 0.1504, 0.6399, 0.7883], ["Al", 0.5285, 0.5913, 0.8462], ["Al", 0.9137, 0.7258, 0.5165], ["O", 0.0681, 0.1242, 0.6589], ["Ti", 0.5997, 0.0598, 0.7571], ["N", 0.3807, 0.5445, 0.6095], ["Al", 0.9892, 0.5937, 0.7627], ["Ti", 0.4033, 0.3071, 0.6117], ["Ti", 0.7839, 0.8228, 0.8356], ["Al", 0.7169, 0.369, 0.9275], ["O", 0.9132, 0.18, 0.8086], ["O", 0.2602, 0.7502, 0.459], ["O", 0.1429, 0.5804, 0.9735], ["Ti", 0.2296, 0.1866, 0.803], ["O", 0.1275, 0.6413, 0.6495], ["O", 0.9485, 0.1485, 0.9764], ["O", 0.6956, 0.9226, 0.7901], ["O", 0.0314, 0.3619, 0.64], ["O", 0.363, 0.9292, 0.9763], ["O", 0.7591, 0.7884, 0.5404], ["Al", 0.2376, 0.222, 0.9057], ["Ti", 0.2304, 0.7849, 0.8196], ["O", 0.5378, 0.5522, 0.4824], ["O", 0.0113, 0.0812, 0.4805], ["Al", 0.2661, 0.9917, 0.7312], ["O", 0.8763, 0.4666, 0.7815], ["N", 0.7071, 0.017, 0.7097], ["Ti", 0.8432, 0.1326, 0.8638], ["O", 0.3638, 0.5463, 0.7261], ["O", 0.8304, 0.1141, 0.6331], ["O", 0.158, 0.8099, 0.8733], ["O", 0.5994, 0.2409, 0.9479], ["Al", 0.6369, 0.8983, 0.5623], ["O", 0.4767, 0.1572, 0.4614], ["Al", 0.0524, 0.8075, 0.679], ["O", 0.0726, 0.4608, 0.7179], ["O", 0.417, 0.7335, 0.6668], ["O", 0.8512, 0.2726, 0.8997], ["Al", 0.1135, 0.0148, 0.5215]]}, "definitions": "The barrier for holes is the channel's valence edge less the insulator's, and that for electrons is the insulator's conduction edge less the channel's. By our own rule, the glass's valence edge passes over one filled level for every 20 anions, which in oxides usually puts it 0.2 to 0.7 eV under the highest, and with nitrogen can put it further. Its conduction edge passes over up to as many empty levels that are spread over fewer than ten atoms.", "run_times": ["r²SCAN and HSE06 on the channel's crystal in our DFT code (8 atoms): 9 s on 16 vCPUs (AMD EPYC).", "melt, quench and vibrations of the glass with PET-MAD, 6 runs (112 atoms): 2,227 to 2,305 s each on 4 vCPUs (AMD EPYC).", "r²SCAN relaxation of the glass in our DFT code, 6 runs (112 atoms): 220 to 938 s each on 16 vCPUs (AMD EPYC).", "levels of the glass in our DFT code, once with HSE06 and twice with dielectric-dependent PBE0, 6 runs (112 atoms): 280 to 652 s each on 16 vCPUs (AMD EPYC).", "melt and quench of the insulator on the channel with PET-MAD, 10 runs (240 atoms): 618 to 1,605 s each on 16 vCPUs (AMD EPYC, Intel Xeon).", "r²SCAN relaxation of the stack in our DFT code, 10 runs (240 atoms): 84 to 164 s each on 16 vCPUs (AMD EPYC, Intel Xeon)."]}